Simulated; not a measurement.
{"formula": "SiO2", "space_group": "P3_221", "property": "point defect", "of": {"defect": "interstitial C"}, "method": {"name": "HSE06 supercell at one k-point, with the atoms relaxed from where r²SCAN left them after a search in PBEsol, and corrected for its size", "program": "VASP 6.6.1, with our DFT code for the band gap and the permittivities, and pydefect 0.10.1 for the correction", "known_error": "This sort of defect wasn't checked systematically, but donors' levels deeper than 0.1 eV were 0.3 eV from measured ones on average, and anion vacancies' 0.5 eV; those tests had no relaxation in the hybrid. This method failed a later check on impurities of many sorts, though it would have passed without the cases in Ge. It missed 11 of 52 measured levels, and we allowed at most a fifth. With each missed one put at a band edge, it was off by 17% of the gap on average, and a guess of mid-gap by 24%. That leaves out 54 more, which it hadn't settled or hadn't been run for. Of the 33 in hosts other than Ge it missed 2, and was off by 9%, against that guess's 24%."}, "notes": ["Charges from +4 to −2 were calculated, in a supercell of 72 atoms whose images lie 9.8 Å apart. There, at one mean-value k-point, away from Γ, VASP relaxed 34 defect structures with PBEsol, and then, with r²SCAN, the best at each charge that the defect held. A relaxation stops, often at its first step in the second functional, once it is predicted to gain under 4 meV more in the first or 8 meV in the second, and that gain is counted. One that runs out of steps may have up to 50 meV left. The size correction (after Kumagai and Oba) uses a static permittivity of 4.4 to 4.6 by axis.", "Each charge's spin was chosen at a k-point that splits degenerate levels, and in PBEsol unless another came close there, so a higher one may be the true one. Only its likeliest places were calculated, so a lower one may have been missed. Only the nearest neighbours are listed, so longer bonds may be left out.", "The remaining notes are on the crystal's structure and ground state.", "The gap in r²SCAN is typically 20 to 30% too narrow, by our tests."], "caution": "Some of these results are doubtful; see the notes after them.", "values": {"stable_charges": null, "transition_levels": null}, "structure": {"cell": {"a": 4.923, "c": 5.418}, "sites": [["Si", "3a", 0.4693, 0, "2/3"], ["O", "6c", 0.1448, 0.7315, 0.5483]], "relaxed_in": "r²SCAN", "starting_structure": "a measured one from the Crystallography Open Database"}, "ground_state": {"method": "r²SCAN", "program": "our DFT code", "energy_above_hull_meV_per_atom": 0, "magnetic_order": "none"}, "notes_on_the_results": {"notes": ["The defect's levels aren't settled, since at a charge of +4 the whole cell rearranged. Started from the same rearrangement, the perfect supercell gains nothing that matters in PBEsol, so the rearrangement is the defect's own, and reaches too far for this cell. The study goes on without counting those runs of the defect, so none of the numbers below is settled.", "VASP then relaxed the perfect cell and eight of the defect's structures in HSE06, on the same lattice. The perfect cell's atoms moved by up to 0.02 Å, which gained 0.05 eV, and the defect's structures were given the same moves beforehand. The valence-band top is the perfect cell's highest level, moved by r²SCAN's step from its k-point to the true top. The gap of 7.81 eV is HSE06's by our DFT code on r²SCAN's structure, plus the 0.03 eV by which relaxing widened it at the cell's k-point.", "As the Fermi level rises through the gap, the defect's charge goes from +2 to 0, then −1, then −2. (+2/0) lies 2.86 eV above the valence-band top and 4.94 eV below the conduction-band bottom. It takes more than one electron at once (negative U), and there the charge +1 lies 0.35 eV higher. (0/−1) lies 5.58 eV above the valence-band top and 2.23 eV below the conduction-band bottom. (−1/−2) lies 6.88 eV above the valence-band top and 0.93 eV below the conduction-band bottom.", "Counting from the valence-band top, the study from r²SCAN's energies, in HSE06's gap of 7.78 eV on r²SCAN's structure, has (+2/0) at 2.88 eV; (0/−1) at 5.47 eV; (−1/−2) at 6.93 eV.", "At a charge of +2, it has 1 O at 1.11 Å, and one Si atom has moved 1.4 Å away from it. At a charge of 0, it has 1 O at 1.22 Å, and one O atom has moved 1.3 Å away from it. At a charge of −1, with one unpaired electron and 87% of the atoms' spin on one C and one O, it has 1 O at 1.32 Å, and one O atom has moved 1.6 Å away from it. At a charge of −2, it has 1 O at 1.43 Å and 2 Si at 1.75 Å, and one O atom has moved 1.8 Å off its site.", "The defect's own relaxation in HSE06 gained 0.02 eV at +4, 0.02 eV at +3, 0.03 eV at +2, 0.01 eV at +1, 0.01 eV at 0, 0.02 eV at −1 and 0.04 eV at −2.", "At a charge of +2 the defect can capture an electron from the conduction-band bottom, which frees 4.59 eV. Its luminescence isn't settled, since its levels aren't, so these numbers are only for information. The atoms then move, by 8.9 amu^½ Å in mass-weighted distance, and give 2.19 eV to phonons, so the emission peaks at 2.40 eV. Of that relaxation, 0.13 eV is the correction for the cell's size, mostly for the ions' polarisation beyond it. The motion and its forces are only those within the cell. By the forces that set off that motion, the phonons' mean energy is 132 meV, and so the Huang–Rhys factor is 17. That makes the band 1.27 eV wide at half its height in the cold, and 1.27 eV at 300 K. The two states' parabolas cross 0.66 eV up, which is the classical barrier to capture without light. Any error in HSE06's gap passes into these energies. This capture is at the level (+2/+1), 3.22 eV above the valence-band top and 4.59 eV below the conduction-band bottom. That isn't among the levels above, since the state at a charge of +1 misses being stable by 0.35 eV where it comes nearest. In that state, with one unpaired electron and 54% of the atoms' spin on one O, it has 1 O at 1.17 Å, and one O atom has moved 1.3 Å away from it.", "At a charge of +4 at least one starting structure didn't settle, or rearranged the whole cell, and is left out.", "These further numbers aren't settled. Another state at a charge of +4 isn't counted, since the whole cell rearranged before the hybrid's own relaxation. If it is counted, then by HSE06's own states, at +4, +3, +2, +1, 0, −1 and −2, (+4/+2) lies 0.01 eV above the valence-band top.", "No functional gave this defect settled charges or levels, so there are none to compare.", "Across a series of dopants between the atoms in this crystal, r²SCAN and HSE06 agree on the trend of the levels that both give as values. Among 7 dopants, 26 pairs of those levels have the same charges and lie at least 5% of the gap apart in some functional, and both put 26 of these pairs in the same order. That leaves out any level that one of them doesn't settle, on which they may agree less. On whether a dopant can turn positive, negative, both or neither anywhere in the gap, they agree for 8 of the 8 whose stable charges both give. DD-RSH-CAM has too few of those levels to be compared."]}, "run_times": {"this_property": ["Our DFT code, r²SCAN single point (9 atoms, 5×5×5 k-mesh): 3 s on 4 vCPUs (AMD EPYC).", "Our DFT code, HSE06 single point with band energies (9 atoms, 4×4×4 k-mesh, bands at 3 k-points): 11 s on 16 vCPUs (AMD EPYC).", "Our DFT code, r²SCAN single point with band energies (9 atoms, 180 k-points, bands at 4 k-points): 4 s on 4 vCPUs (AMD EPYC).", "Our DFT code, r²SCAN DFPT Γ-point phonons, permittivity and Born charges with their ground state (9 atoms, 5×5×5 k-mesh, further k-points of its own for the field's response): 11 s on 16 vCPUs (AMD EPYC).", "pydefect, finite-size charge corrections, 45 runs: 2 to 4 s each on 4 vCPUs, summing to 2.0 min.", "Its runs, timed or not, include those on the perfect crystal, and the semilocal search for the defect's structures."]}}